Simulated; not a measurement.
{"formula": "CaScAlSiO6", "space_group": "P2_1/c", "property": "orbital make-up of the electronic states", "method": {"name": "r²SCAN, with Löwdin's projections of the states", "program": "our DFT code", "known_error": "In our tests on 61 crystals, our DFT code and VASP agreed within 0.05 eV on a centre and 1 point on a share nine times in ten, but another choice of orbitals often changes a share by 10 to 60% of itself, and typically moves a centre by 0.1 eV, or by 0.3 for an early metal's d and 0.7 for a metal's p."}, "notes": ["Our DFT code projects the states on free atoms' orbitals, made orthogonal by Löwdin's method, and our own script averages over energy, so counts and shares are approximate.", "A shell's centre is the mean energy of the middle 80% of its filled states, over all its element's atoms, and its marks are the means around their 10% and 90% points. Its count includes its share of the bonds, so a formally empty shell has one too.", "What a shell has below the lowest energy that is counted, as in the 2s bands of N, O and F, is left out, so its count can be short.", "Energies are from the valence-band top, and states are counted down to −12 eV. A shell may have gaps between its marks, so its centre is a mean and needn't be a level. Weight in a distant band can pull a mark far out, and the centre too.", "The shares of the highest filled and the lowest empty state are means over any states that are degenerate with them. Those within 0.3 eV can differ, since a flatter band nearby can outweigh that state.", "The rest of the states lies in shells that aren't named, such as most elements' outer s, or in no orbital, as between the atoms. Most metals' empty p shells aren't projected on, so their neighbours' counts and shares take in part of that weight.", "The empty d shell of Ca is projected on for the shares, and not for the counts.", "The d shells of Ca and Sc are wide enough to take in part of the neighbours' states, so their weight in the filled states can be too high.", "The remaining notes are on the crystal's structure and ground state.", "The gap in r²SCAN is typically 20 to 30% too narrow, by our tests."], "structure": {"cell": {"a": 5.457, "b": 8.997, "c": 9.921, "beta": 106.01}, "sites": [["Ca", "4e", 0.2492, 0.1887, 0.4976], ["Sc", "4e", 0.2593, 0.5965, 0.5013], ["Al", "4e", 0.4447, 0.5895, 0.2109], ["Si", "4e", 0.0592, 0.5939, 0.7925], ["O", "4e", 0.0177, 0.0916, 0.8792], ["O", "4e", 0.0342, 0.7457, 0.3604], ["O", "4e", 0.1334, 0.5141, 0.1487], ["O", "4e", 0.3483, 0.5271, 0.8552], ["O", "4e", 0.4645, 0.0909, 0.1066], ["O", "4e", 0.4666, 0.7447, 0.6287]], "relaxed_in": "r²SCAN", "starting_structure": "a calculated one from the Materials Project"}, "values": {"filled_shells": {"Sc 3d": {"electrons_per_atom": 1.2, "centre_eV": -2.34, "lower_mark_eV": -4.2, "upper_mark_eV": -0.7}, "Al 3p": {"electrons_per_atom": 0.7, "centre_eV": -3.12, "lower_mark_eV": -5.2, "upper_mark_eV": -1.2}, "Si 3p": {"electrons_per_atom": 0.9, "centre_eV": -4.04, "lower_mark_eV": -5.0, "upper_mark_eV": -2.1}, "O 2p": {"electrons_per_atom": 5.2, "centre_eV": -2.1, "lower_mark_eV": -4.7, "upper_mark_eV": -0.4}}, "shares_within_0.3_eV_of_the_valence_band_top_percent": {"O 2p": 94, "Sc 3d": 2, "Ca 3d": 1, "Al 3p": 1, "the rest": 2}, "shares_within_0.3_eV_of_the_conduction_band_bottom_percent": {"Sc 3d": 83, "O 2p": 8, "Ca 3d": 4, "Al 3p": 1, "Si 3p": 1, "the rest": 3}, "shares_of_the_highest_filled_state_percent": {"O 2p": 95, "Sc 3d": 1, "Ca 3d": 1, "Al 3p": 1, "the rest": 2}, "shares_of_the_lowest_empty_state_percent": {"Sc 3d": 82, "O 2p": 6, "Ca 3d": 5, "Si 3p": 1, "Al 3p": 1, "the rest": 4}}, "ground_state": {"method": "r²SCAN", "program": "our DFT code", "energy_above_hull_meV_per_atom": 11, "magnetic_order": "none"}, "run_times": {"this_property": ["Our DFT code, r²SCAN single point with density of states, 2 runs (40 atoms, 45 k-points, 462-point k-mesh for the density of states): 85 to 94 s each on 16 vCPUs (AMD EPYC).", "Of these, the runs added for the analysis of the shells (methods run: r²SCAN) used 25 vCPU-minutes.", "Of these, the runs added for the analysis of the band edges (methods run: r²SCAN) used 23 vCPU-minutes.", "A calculation may also rest on runs that weren't added for it."]}}